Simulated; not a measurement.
{"formula": "TiCoRhCu", "space_group": "Pmmm", "property": "relaxed structure and formation energy", "method": {"name": "r²SCAN", "program": "dft", "known_error": "On magnetic metals in our tests, it missed measured formation enthalpies by 0.08 eV per atom and volumes by 2% on average. Its competing phases and elements may have used any of our builds. Put on one zero, their energies agreed within 0.13 meV per atom in nine of ten, but about one magnetic run in fifty ended in another state."}, "notes": ["A learned potential took the relaxation's first steps, and DFT finished it. No distortion of lower symmetry was looked for, except any that an order of spins or orbitals brings, so the crystal may be unstable against one.", "The hull is built from a list of measured and predicted phases of these elements, in the same method. Most of those were relaxed by a learned potential and then loosely by DFT, which in a few left the potential's cell as it was.", "In our tests the cohesive energies of 22 transition metals missed by 0.4 eV per atom on average, and a compound carries its elements' errors in proportion.", "The states at the Fermi level are averaged over about 0.1 eV.", "The formation energy is relative to ω-Ti (lower in r²SCAN than its usual form), ferromagnetic fcc Co (lower in r²SCAN than its usual form), fcc Rh and fcc Cu.", "Our list of phases has no other structure of this formula, so none was compared.", "r²SCAN puts the magnetic metals Cr, Fe and Co too low in energy beside many of their compounds, so one that has been made can seem unstable, most of all where that element is among its competing phases. In our tests, the formation energies of CoSb, Co₂P, Zr₂Co, HfCo₂, FeGe, FeSi and Cr₃Si lay about 0.1 to 0.2 eV per atom above measured ones, but those of Pt's alloys with Cr or Fe (CrPt₃, FePt, FePt₃ and Fe₃Pt) lay about as far below.", "r²SCAN can give a metal moments that are too large, or that the real one lacks, and can choose the wrong order."], "values": {"formation_energy_eV_per_atom": -0.368, "energy_above_hull_meV_per_atom": 63, "cohesive_energy_eV_per_atom": 5.05, "band_gap_eV": 0.0, "states_at_fermi_level_per_eV_per_atom": 0.36, "unenhanced_sommerfeld_coefficient_mJ_per_K2_per_mol_of_atoms": 0.85, "density_g_per_cm3": 8.93, "volume_Å3_per_atom": 12.7, "magnetic_order": "ferromagnetic", "kind_of_order_is_decided_in_this_method": true, "net_moment_μB_per_formula_unit": 0.84, "dimensions_of_bonding": 3, "is_polar": false, "nearest_neighbours_Å": {"Co–Cu": 2.58, "Ti–Rh": 2.58}, "neighbours": {"Ti": "4 Rh at 2.58 Å, 4 Co at 2.60 Å and 4 Cu at 2.69 Å [cuboctahedron]", "Co": "4 Cu at 2.58 Å, 4 Ti at 2.60 Å and 4 Rh at 2.69 Å [cuboctahedron]", "Rh": "4 Ti at 2.58 Å, 4 Cu at 2.60 Å and 4 Co at 2.69 Å [cuboctahedron]", "Cu": "4 Co at 2.58 Å, 4 Rh at 2.60 Å and 4 Ti at 2.69 Å [cuboctahedron]"}, "shortest_distances_of_other_pairs_Å": {"Ti–Ti": 3.51, "Co–Co": 3.51, "Rh–Rh": 3.51, "Cu–Cu": 3.51}, "lowest_mixture_of_other_formulas": [{"formula": "Ti2Rh3Cu", "space_group": "P-3m1", "share_of_atoms": 0.5, "formation_energy_eV_per_atom": -0.725, "structure_is_from": "Alexandria"}, {"formula": "TiCo", "space_group": "Pm-3m", "share_of_atoms": 0.167, "formation_energy_eV_per_atom": -0.408, "structure_is_from": "the Materials Project"}, {"formula": "Co", "share_of_atoms": 0.167}, {"formula": "Cu", "share_of_atoms": 0.167}], "energy_above_that_mixture_meV_per_atom": 63}, "structure": {"cell": {"a": 3.51, "b": 3.775, "c": 3.833}, "sites": [["Ti", "1a", 0, 0, 0], ["Co", "1d", 0.5, 0, 0.5], ["Rh", "1f", 0.5, 0.5, 0], ["Cu", "1g", 0, 0.5, 0.5]], "relaxed_in": "r²SCAN", "before_relaxation": {"source": "a calculated one from the Alexandria database", "space_group": "Pmmm", "cell": {"a": 3.531, "b": 3.814, "c": 3.847}, "sites": [["Ti", "1a", 0, 0, 0], ["Co", "1d", 0.5, 0, 0.5], ["Rh", "1f", 0.5, 0.5, 0], ["Cu", "1g", 0, 0.5, 0.5]]}}, "run_times": {"relaxation_and_ground_state": ["The learned potential PET-OMat, first guess at the structure, which DFT may not use (4 atoms): 11 s on 4 vCPUs (AMD EPYC).", "r²SCAN single point, 2 runs (4 atoms, spin-polarised): 13 s (180 k-points) and 37 s (864 k-points, light settings) on 4 vCPUs (AMD EPYC).", "r²SCAN relaxation, 5 runs (spin-polarised): from 12 s (4 atoms, 686 k-points, 4 steps) to 25 s (4 atoms, 4,200 k-points, 4 steps) on 16 vCPUs (AMD EPYC), summing to 88 s.", "r²SCAN single point, 12 runs (light settings): from 8 s (4 atoms, 864 k-points) to 25 s (8 atoms, 432 k-points, spin-polarised) on 4 vCPUs (AMD EPYC), summing to 3.3 min.", "r²SCAN single point, 3 runs (spin-polarised): from 15 s (8 atoms, 10×10×10 k-mesh) to 19 s (8 atoms, 880 k-points) on 16 vCPUs, summing to 52 s.", "r²SCAN single point with band energies (4 atoms, 4,200 k-points, bands at 615 k-points, spin-polarised): 18 s on 16 vCPUs (AMD EPYC).", "Together these used 60 vCPU-minutes."]}}